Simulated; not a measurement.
{"formula": "Cr2S3", "space_group": "P-3", "property": "Bader charges", "method": {"name": "r²SCAN, with Bader's analysis of the density", "program": "our DFT code", "known_error": "In our tests on over 100 crystals, our DFT code's and VASP's mean charges of an element differed by 0.01 e in the median, and by about 0.3 e at most, in perchlorates, where our DFT code's match a calculation with all the electrons."}, "notes": ["A Bader charge is not an oxidation state: in a salt it's usually smaller, and in an alloy it also counts how the atoms share the space.", "Our own script averages the atoms' charges, and gives any maximum of the density on a bond between two like atoms of a non-metal or metalloid to those atoms.", "The remaining notes are on the crystal's structure and ground state.", "r²SCAN can choose the wrong magnetic order, or give one to a crystal that really has none."], "caution": "The crystal's structure or ground state is in some doubt; see the notes after the results.", "structure": {"cell": {"a": 5.953, "c": 11.266}, "sites": [["Cr", "1a", 0, 0, 0], ["Cr", "1b", 0, 0, 0.5], ["Cr", "2d", "1/3", "2/3", 0.0092], ["Cr", "2d", "1/3", "2/3", 0.4838], ["Cr", "2d", "1/3", "2/3", 0.753], ["S", "6g", 0.0119, 0.3409, 0.8805], ["S", "6g", 0.0197, 0.6747, 0.6191]], "relaxed_in": "r²SCAN", "starting_structure": "a calculated one from the Materials Project"}, "values": {"mean_charges_e": {"Cr": 1.41, "S": -0.94}, "mean_basin_volumes_Å3": {"Cr": 9.5, "S": 22.5}}, "ground_state": {"method": "r²SCAN", "program": "our DFT code", "energy_above_hull_meV_per_atom": 0, "magnetic_order": "ferrimagnetic", "kind_of_order_is_decided_in_this_method": false}, "notes_on_the_results": {"notes": ["The remaining notes are on the crystal's structure and ground state.", "The crystal's relaxation began in space group P3 with 20 atoms in the primitive cell, and ended within 0.03 Å of the higher symmetry of space group P-3.", "The magnetic order is undecided, since the lowest states are too close to rank with confidence.", "Against the structure on which the magnetic orders were first compared, the lowest one's relaxation strains the crystal by up to 1.1% and shifts atoms by up to 0.08 Å.", "Without a U, the gap in r²SCAN of a compound with moments on an open d shell can be several times too narrow."]}, "run_times": {"this_property": ["Our DFT code, r²SCAN single point with Bader charges (20 atoms, 144 k-points, spin-polarised): 27 s on 16 vCPUs (AMD EPYC)."]}}